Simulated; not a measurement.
{"film": "RuSi", "face": "CsCl-type RuSi(110)", "precursor": "Ru(EtCp)2", "co_reactants": ["SiH3CH3"], "abbreviations": {"EtCpH": "1-ethylcyclopentadiene, C7H10", "EtCp": "ethylcyclopentadienyl, C7H9"}, "about": "A calculated cycle of thermal atomic layer deposition (ALD), in growth on one face of the film itself, so it says nothing of nucleation on another material. Its values are calculated, and use a measurement only where they say so. The precursor and the process may never have been tried, and volatility wasn't calculated. * marks an adsorbed species, (g) a gas and (s) a solid. Formulas show which atoms are joined, and no multiple bonds.", "caveat": "In rev-vdW-DF2's tests of this slab with Cl, CO and an adatom, a finer k-mesh than the energies' moved an energy of adsorption by up to 0.03 eV (1.5%), a wider cell (where the site was the same) by 0.02 eV (1.1%), and more held layers by 0.04 eV (2.2%), where the percentages are of those energies' mean size. The film is taken to be this form of the crystal, though it may grow in another, or be amorphous.", "series": ["Thermal ALD on CsCl-type RuSi(110) with SiH3CH3, in which the metal's precursor changes", "Thermal ALD on CsCl-type RuSi(110) from Ru(EtCp)2, in which the co-reactant changes", "Thermal ALD from Ru(EtCp)2 and SiH3CH3, in which the film or its face changes"], "conditions": "Ru(EtCp)2 at 10 Pa for 2 s, then SiH3CH3 at 100 Pa for 10 s, each followed by 5 s in vacuum.", "method": {"slab": "The slab was cut from the crystal at rev-vdW-DF2's lattice (a = 2.931 Å), and is 6.3 Å thick, with its lowest 50% of atoms held and Ru and Si outermost. In rev-vdW-DF2 it had the lowest surface energy of 8 endings of 5 low-index faces that aren't polar, each in its smallest cell, at chemical potentials midway between those of the film's equilibria with its two neighbouring solids.", "dft": "Plane-wave PAW DFT in our DFT code. Each adsorbed fragment and each step was calculated alone on a slab about 11 to 14 Å wide. Learned potentials proposed poses and paths, and rev-vdW-DF2 gave the structures and the adsorbates' harmonic vibrations. r²SCAN+rVV10, optB88-vdW and RPBE are single points on those. optB88-vdW is close kin to rev-vdW-DF2, so their agreement shows little. RPBE has no dispersion, and can leave a molecule unbound on those structures, which acts as a false barrier to its landing, so its kinetics means little for bulky precursors.", "network": "The steps were listed by rule: the loss of each ligand, the scissions of small fragments, chosen transfers of H and of ligands, and the ways to volatile products. A step outside that list may be faster. A metal complex or silane that any of our cycles doses is taken only in the pose in which it lands, even where a step makes it on the face. Some have a form that is lower by 0.2 to about 2 eV, so such a step can be far too slow. A larger ligand breaks down only by the one or two routes that a rough search with the learned potential PET-MAD found easiest, and takes H in one order. That choice matters: for one Ru precursor, adding other cycles' carbon fragments cut the growth 7 to 600 times, and the precursor's own deposition thousands of times.", "rates": "Harmonic transition-state theory, on the adsorbates' own modes less a saddle's lowest, with those under 50 cm⁻¹ raised to that, and ideal gases with their full entropy. There's no tunnelling, and equivalent paths count once. Diffusion and a molecule's landing in its adsorbed state are assumed to have no barrier. An atom joins or leaves a solid, with no barrier, as a bare adatom. On a flat face a lone one usually lies well above the solid, so the last ligand may leave more easily at a real step or island. A metal atom can also do so with one of the face's O, as at a kink, and in a further run with one halogen. Either can give etching, which may or may not be real. Where DFT's layers of a compound film's own elements, or of Al or Zn, gather into islands, atoms also pass straight between those and the solids, which can speed etching as well as growth, though a step's values are a lone adatom's. Other atoms first have to leave theirs.", "simulation": "Our own mean-field rate equations, with 15 sites a nm² and nothing fitted to measurements, ran from the clean face for up to 100 cycles. Residues can go on building up for thousands, so even a growth that isn't marked as still changing may later fall, or stop. By-products never return, one with a metal, Si or B but no C or H leaves no faster than its vapour pressure in that functional allows (where it isn't also a reactant, and the calculated solids and 100 Pa of O2 can make it up; RPBE's is often many powers of ten above the others', and can give false etching), and the face keeps its structure. In a cycle, residues stay on top and block the face, and a solid that their chemical potentials favour is only noted. The precursor was also run by itself, on the steps that all its cycles on this face share, and once more with its metal's carbides, nitrides, oxides and phosphides free to grow and one atomic layer of the film within reach. Any carbon of its own can also become graphite, with no barrier, in a third such run, and in no other. In those three its own O, and its N except on a nitride, are crowded as its other fragments are. No other solid has a surface of its own, so the model can miss the growth of an oxide that ends a real window. The cycles ended sooner only where they repeated exactly, or were very slow to integrate. Any others are marked as still changing if their deposit varied by over 5% plus 0.005 atoms a nm² in the last 30, unless they swing. A swing's mean can depend on the time steps. The metal and each calculated compound of the film's two elements can grow, with no barrier to nucleation or to mixing, though a bare metal atom reaches a compound only through its pure solid, and one atomic layer of the earlier film can react in each cycle, or in the whole of a reactant's run by itself. Many windows rest on that depth. Si or B that nothing takes up stays adsorbed, so its dose limits itself by assumption. Bare foreign adatoms that are under 1e-20 a site name no solid, unless the face also holds islands of them, or bare carbon chains.", "crowding": "A fragment's binding weakens as in DFT's layers of it, or of one with the same two or more atoms other than H, and steeply beyond the densest, which a small cell can make too sharp for a large ligand. Any other, and NH3, is raised by the layer's spreading pressure times its van der Waals footprint, and if it's volatile by at most its binding. Any attraction in DFT's layers is left out, unless single atoms gather into islands. A gas with a calculated vapour pressure counts as volatile above 1e-4 Pa, a sharp switch that can itself start or stop the growth. Only this cycle's own layers lend their curves, so another cycle on this face may crowd the same fragment differently. A molecule that may lie on top of the layer takes almost no room, so one that evaporates slowly can pile up past a layer. A metal complex's saddle is raised as its reactants are, and any other by the mean of its two sides. There are no hydrogen bonds between unlike species, so NH3 and H2O are hindered too much. In 5678 of our rev-vdW-DF2 calculations of a fragment or a saddle in a layer of another, made after this rule was chosen, the mean rise was 0.52 eV, and 0.80 eV by this rule, whose mean error was 0.50 eV (77% of the rises' mean size). 40% of those layers were of O, CO, Cl or F, and 75% on pure metals. A full layer can jam, since a step's products need their whole size in it, which can give a false lack of growth. Growth can be very sensitive to those sizes: making one residue 7% smaller cut one cycle's a hundredfold, and giving fragments that differ only in H their own sizes, in place of one, moved some onsets by over 200 K, in several functionals alike. The model also assumes that H crowds only H, that bare metal atoms crowd only each other, that a co-reactant's own O, N, halogen, Si, B, Al or Zn species crowd only each other (but for O beside a halide or oxide precursor), and that all the rest crowd each other. In DFT's layers those groups do crowd each other. The assumption stands in for a real layer's defects and for reactions on top of it, so the groups' amounts can add up to more than a real face holds. One further run has a single group. Where a layer was calculated in two cells, and its lone fragment binds more strongly in the wider one than in the narrower, that gain is left out, as is any smaller repulsion."}, "checks_against_measurements": ["This model missed our pass mark against published processes (70% of each outcome right, and temperatures within 50 K, better than guessing their median and 75% in order). So did an earlier version, whose cases guided its changes. It ran at its own doses, on flat faces, and is fitted to no case, but wasn't built blind to any. Growth counted, self-limited or not, at any temperature that the paper tried, unless one foreign solid stayed favoured. The figures are rev-vdW-DF2's. Its new cases are too few for a pass. Of 6 processes that grew the metal, it grew it in 3, but all of those are just old cases with one more dose. In 6 that grew an oxide or a nitride, it grew no metal, but nothing else either. For 7 precursors, its temperatures of decomposition were a mean 219 K from the published ones (42% of the absolute temperature; +162 K with its sign), or 120 K (23%; +40 K) if their carbon can become graphite, against 85 K for guessing their median. Many of the published ones are only upper bounds, and one is disputed. On the old cases, which are no test of the changes, it grew the metal in 19 of the 24 that did (RPBE in 4, and rev-vdW-DF2 in 2 if every adsorbate crowds every other), and wrongly in 3 of the 11 that didn't. It was off by 78 K (16%; +58 K) in 18 lowest reported temperatures of growth, against 47 K for guessing, and by 267 K (50%; +255 K) in 8 of decomposition, or 126 K (24%; +37 K) with graphite, against 86 K. Temperatures outside 50 to 650 °C count as those ends, and without graphite 9 of the 15 precursors didn't decompose below 650 °C. Most of the processes that grew the metal burn the ligands of Ru, Rh or Ir, and none confirms the model's growth from a chloride, or of a silicide or an aluminide.", "Against the tabulated enthalpies of 26 whole reactions of 12 precursors (halides, carbonyls and RuO₄), for each molecule of precursor, the mean absolute error was 1.57 eV (47% of the mean size) in rev-vdW-DF2, 1.59 (47%) in r²SCAN+rVV10, 1.94 (57%) in optB88-vdW and 1.76 (52%) in RPBE. Every one was too far uphill in every method, so the methods' spread doesn't show this error. VASP repeated three of them in all but RPBE, and was a further 0.05 to 0.36 eV uphill (2% to 13% of the error). In rev-vdW-DF2, 93 differences between them of over 0.3 eV (5.1 on average) were 15% off, and 95% had the right sign. So rev-vdW-DF2 missed our pass mark (0.5 eV and 15%). For 3 that burn two precursors' ligands, the mean absolute error was 5.53 eV (8.9% of the mean size) in rev-vdW-DF2, 4.46 (7.1%) in r²SCAN+rVV10, 5.67 (9.1%) in optB88-vdW and 4.88 (7.8%) in RPBE. So rev-vdW-DF2 missed our pass mark (the same).", "Against 15 barriers of small molecules on Ru, Rh, Ir and NiAl, derived from measurements (three are those of functionals that match molecular beams, one of them RPBE), the mean absolute error was 0.41 eV (46% of the mean size) in rev-vdW-DF2, 0.50 (55%) in r²SCAN+rVV10, 0.35 (39%) in optB88-vdW and 0.16 (18%) in RPBE. On average rev-vdW-DF2 put the 7 from the gas 0.56 eV (77%) too low, the 5 splittings on the surface 0.29 eV (31%) too low and the 3 recombinations 0.28 eV (22%) too high. In rev-vdW-DF2, 29 differences between them of over 0.2 eV (0.87 on average) were 58% off, and 86% had the right sign. So rev-vdW-DF2 missed our pass mark (0.2 eV and 25%, with differences under 50% off and 85% right in sign). RPBE met it. Trends between faces are barely tested. No measured case had a halogen, a precursor or a large ligand, or was on Mo or a silicide.", "Against 9 binding energies of H, O and small molecules on Ru, Rh and Ir, derived from measurements, the mean absolute error was 0.33 eV (29% of the mean size) in rev-vdW-DF2, 0.49 (43%) in r²SCAN+rVV10, 0.33 (29%) in optB88-vdW and 0.29 (25%) in RPBE. In rev-vdW-DF2, all of them were too strong. RPBE's error is mostly that of NH₃ and two alkanes, which it binds too weakly or not at all. In rev-vdW-DF2, 7 differences between them of over 0.2 eV (0.61 on average) were 25% off, and 100% had the right sign. So rev-vdW-DF2 missed our pass mark (0.2 eV and 25%, with differences under 50% off and 85% right in sign). Trends between faces are barely tested. No measured case had a halogen, a precursor or a large ligand, or was on Mo or a compound."], "this_network": {"fragments": 62, "steps": {"with a saddle": 79, "with an estimated top": 2}, "layers": 11}, "how_steps_are_given": "Each functional's list is the reaction energy and the barrier (electronic, in eV), and log10 of the rate constant per second at 200, 300 and 400 °C. All are for the bare face, and count from reactants that lie apart, so crowding changes them. A rate is the constant times each reactant's coverage, and a landing's is for one site at its dose's pressure. The bonds and the prefactor are rev-vdW-DF2's, and the prefactor goes with the electronic barrier at 300 °C. The lists of fastest steps rank only scissions, chosen transfers and desorption, and not additions or most other reverse steps, which may be faster.", "cycle": {"simulation": "rev-vdW-DF2's at 400 °C", "outcome": "no growth of RuSi, with solid SiC favoured", "route": "A closed route for one unit of film, which doesn't run at any useful rate. It's pieced together from the commonest steps in any of that simulation's cycles, with a preference for taking up a co-reactant and for ordinary by-products. It builds more of a large ligand than it takes up, by running that ligand's breakdown backwards. That is unlikely to be real, as the listed steps can make few other large molecules.", "net": {"reaction": "Ru(EtCp)2(g) + SiH3CH3(g) → RuSi(s) + 2 cyclo[C(CHCH3)CHCHCHCH](g) + 1/7 cyclo[C(CCH2)CHCHCHCH](g) + 25/7 H2(g)", "electronic energy, and free energy at 200, 300 and 400 °C with each gas at 1 bar, in eV": {"rev-vdW-DF2": [2.25, -0.75, -1.26, -1.78], "r²SCAN+rVV10": [2.7, -0.3, -0.81, -1.33], "optB88-vdW": [2.37, -0.63, -1.15, -1.66], "RPBE": [2.09, -0.92, -1.43, -1.94]}, "agreement": "The functionals agree on the sign at 300 °C, where they differ by up to 0.62 eV, or 53% of its mean size.", "by_other_methods": {"about": "Enthalpy at 298 K, partly from measurement. The gases and the solid's free atoms are in each method, in Gaussians, with rev-vdW-DF2's vibrations. The atoms condense by their elements' measured enthalpies of sublimation (CRC Handbook, 2000), and a compound forms from its elements in rev-vdW-DF2. It has no spin–orbit coupling, whose lowering of a heavy atom would put deposition further downhill. No rate or simulation uses it. Against the tabulated enthalpies of 12 reductions of gaseous halides and oxides by H₂, the mean absolute error was 0.46 eV (20% of the mean size) in ωB97M-V, 0.55 (23%) in ωB97M(2) and 0.35 (15%) in CCSD(T). So ωB97M-V missed our pass mark (0.5 eV and 15%). On the 26 reactions by which the slabs' methods were checked, the mean absolute error was 0.72 eV (21% of the mean size) in ωB97M-V, 0.85 (25%) in ωB97M(2) and 0.32 (9.4%) in CCSD(T). On the 3 that burn ligands, the mean absolute error was 1.68 eV (2.7% of the mean size) in ωB97M-V, 1.68 (2.7%) in ωB97M(2) and 0.32 (2.1%) in CCSD(T) (on the 1 that gave a value). No scored case had Rh or Ir.", "enthalpy_at_25_°C_eV": {"CCSD(T)": 2.42, "ωB97M-V": 2.36, "ωB97M(2)": 3.03}}}, "doses": [{"dose": "Ru(EtCp)2", "sum": "Ru(EtCp)2(g) + 1/7 cyclo[CCCHCHCH]* + 1/7 C2* + Si* → RuSi(s) + 2 cyclo[C(CHCH3)CHCHCHCH](g) + 1/7 cyclo[C(CCH2)CCHCHCH]* + 6/7 H2(g)", "steps": [{"step": "Ru(EtCp)2(g) → Ru(EtCp)2*", "rev-vdW-DF2": [-0.9, 0.0, 3.7, 3.6, 3.6], "r²SCAN+rVV10": [-1.07, 0.0, 3.7, 3.6, 3.6], "optB88-vdW": [-1.03, 0.0, 3.7, 3.6, 3.6], "RPBE": [0.54, 0.54, -7.1, -5.9, -5.0]}, {"step": "Ru(EtCp)2* → Ru(cyclo[C(CHCH3)CHCHCHCH])(EtCp)* + H*", "rev-vdW-DF2": [0.26, 0.84, 4.8, 6.1, 7.0], "r²SCAN+rVV10": [0.27, 0.87, 4.5, 5.8, 6.8], "optB88-vdW": [0.39, 0.94, 3.6, 5.2, 6.2], "RPBE": [1.62, 1.62, -2.6, 0.1, 2.0], "bonds_at_the_saddle": "C–H 1.72 Å", "log10_prefactor": 13.4}, {"step": "Ru(cyclo[C(CHCH3)CHCHCHCH])(EtCp)* → Ru(EtCp)* + cyclo[C(CHCH3)CHCHCHCH]*", "rev-vdW-DF2": [-0.86, 0.19, 10.8, 11.2, 11.5], "r²SCAN+rVV10": [-0.87, 0.25, 10.2, 10.8, 11.1], "optB88-vdW": [-0.84, 0.15, 11.3, 11.7, 11.9], "RPBE": [-1.28, 0.05, 12.3, 12.5, 12.6], "bonds_at_the_saddle": "Ru–C 2.90 Å", "log10_prefactor": 13.0}, {"step": "Ru(EtCp)* → Ru(cyclo[C(CHCH3)CHCHCHCH])* + H*", "rev-vdW-DF2": [0.49, 1.09, 2.7, 4.5, 5.7], "r²SCAN+rVV10": [0.53, 1.19, 1.7, 3.6, 5.0], "optB88-vdW": [0.59, 1.11, 2.5, 4.3, 5.6], "RPBE": [0.88, 1.28, 0.7, 2.8, 4.3], "bonds_at_the_saddle": "C–H 1.94 Å", "log10_prefactor": 14.1}, {"step": "Ru(cyclo[C(CHCH3)CHCHCHCH])* → Ru* + cyclo[C(CHCH3)CHCHCHCH]*", "rev-vdW-DF2": [1.42, 2.03, -7.8, -4.1, -1.5], "r²SCAN+rVV10": [1.38, 2.04, -8.0, -4.2, -1.6], "optB88-vdW": [1.38, 1.94, -6.9, -3.4, -0.9], "RPBE": [1.5, 2.21, -9.8, -5.7, -2.9], "bonds_at_the_saddle": "Ru–C 2.86 Å", "log10_prefactor": 13.7}, {"step": "cyclo[C(CHCH3)CHCHCHCH]* → cyclo[C(CHCH3)CHCHCHCH](g)", "times": "2", "rev-vdW-DF2": [1.72, 1.72, 0.8, 3.8, 5.9], "r²SCAN+rVV10": [1.85, 1.85, -0.6, 2.7, 5.0], "optB88-vdW": [1.61, 1.61, 2.0, 4.8, 6.7], "RPBE": [0.13, 0.13, 13.0, 13.1, 13.1], "log10_prefactor": 18.9}, {"step": "C2* + H* → CHC*", "times": "1/7", "rev-vdW-DF2": [-0.86, 0.71, 5.2, 6.5, 7.4], "r²SCAN+rVV10": [-0.96, 0.75, 4.8, 6.1, 7.1], "optB88-vdW": [-0.74, 0.66, 5.7, 6.9, 7.7], "RPBE": [-0.86, 0.74, 4.8, 6.2, 7.1], "bonds_at_the_saddle": "C–H 1.50 Å", "log10_prefactor": 12.7}, {"step": "CHC* + H* → CH2C*", "times": "1/7", "rev-vdW-DF2": [-0.85, 0.59, 6.3, 7.4, 8.2], "r²SCAN+rVV10": [-0.84, 0.6, 6.2, 7.3, 8.1], "optB88-vdW": [-0.92, 0.62, 5.9, 7.1, 7.9], "RPBE": [-0.91, 0.6, 6.2, 7.3, 8.1], "bonds_at_the_saddle": "C–H 1.62 Å", "log10_prefactor": 12.6}, {"step": "cyclo[CCCHCHCH]* + CH2C* → cyclo[C(CCH2)CCHCHCH]*", "times": "1/7", "rev-vdW-DF2": [-0.99, 0.67, 5.7, 6.9, 7.8], "r²SCAN+rVV10": [-1.02, 0.77, 4.6, 6.0, 7.0], "optB88-vdW": [-0.99, 0.66, 5.8, 7.0, 7.8], "RPBE": [-0.78, 0.78, 4.5, 6.0, 7.0], "bonds_at_the_saddle": "C–C 2.15 Å", "log10_prefactor": 12.8}, {"step": "2 H* → H2*", "times": "6/7", "rev-vdW-DF2": [0.1, 0.2, 10.9, 11.2, 11.5], "r²SCAN+rVV10": [0.07, 0.17, 11.2, 11.5, 11.7], "optB88-vdW": [0.12, 0.24, 10.4, 10.8, 11.2], "RPBE": [0.05, 0.16, 11.3, 11.6, 11.8], "bonds_at_the_saddle": "H–H 1.32 Å", "log10_prefactor": 12.9}, {"step": "H2* → H2(g)", "times": "6/7", "rev-vdW-DF2": [0.35, 0.35, 11.5, 12.1, 12.4], "r²SCAN+rVV10": [10.1, 10.9, 11.4], "optB88-vdW": [0.26, 0.26, 12.5, 12.8, 13.1], "RPBE": [0.13, 0.13, 13.0, 13.1, 13.1], "log10_prefactor": 15.1}, {"step": "Ru* → Ru(s)", "reaction_energy_eV": {"rev-vdW-DF2": -1.86, "r²SCAN+rVV10": -1.65, "optB88-vdW": -1.77, "RPBE": -1.63}}, {"step": "5/3 Ru(s) + Si* → 1/3 Ru5Si3(s)", "times": "3/5", "reaction_energy_eV": {"rev-vdW-DF2": -1.22, "r²SCAN+rVV10": -1.49, "optB88-vdW": -1.15, "RPBE": -1.4}}, {"step": "1/2 Ru5Si3(s) + Si* → 5/2 RuSi(s)", "times": "2/5", "reaction_energy_eV": {"rev-vdW-DF2": -1.44, "r²SCAN+rVV10": -1.72, "optB88-vdW": -1.27, "RPBE": -1.59}}]}, {"dose": "SiH3CH3", "sum": "1/7 cyclo[C(CCH2)CCHCHCH]* + SiH3CH3(g) → 1/7 cyclo[C(CCH2)CHCHCHCH](g) + 1/7 cyclo[CCCHCHCH]* + 19/7 H2(g) + 1/7 C2* + Si*", "steps": [{"step": "SiH3CH3(g) → SiH3CH3*", "rev-vdW-DF2": [-1.65, 0.0, 5.1, 5.0, 5.0], "r²SCAN+rVV10": [-1.86, 0.0, 5.1, 5.0, 5.0], "optB88-vdW": [-1.47, 0.0, 5.1, 5.0, 5.0], "RPBE": [-0.89, 0.0, 5.1, 5.0, 5.0]}, {"step": "SiH3CH3* → SiH2CH3* + H*, with no saddle by assumption", "note": "Many starts of SiH3CH3* fell apart as they relaxed on the learned potential PET-MAD, so the simulation lets it split and rejoin with no saddle, beside any path that has one. DFT didn't test that.", "reaction_energy_eV": {"rev-vdW-DF2": 0.02, "r²SCAN+rVV10": 0.06, "optB88-vdW": -0.01, "RPBE": 0.04}}, {"step": "SiH2CH3* → SiHCH3* + H*", "rev-vdW-DF2": [0.23, 0.56, 8.3, 9.2, 9.9], "r²SCAN+rVV10": [0.17, 0.54, 8.5, 9.4, 10.0], "optB88-vdW": [0.32, 0.68, 7.0, 8.1, 9.0], "RPBE": [0.3, 0.66, 7.2, 8.3, 9.1], "bonds_at_the_saddle": "Si–H 3.38 Å", "log10_prefactor": 14.1}, {"step": "SiHCH3* → SiCH3* + H*", "rev-vdW-DF2": [0.04, 0.36, 10.5, 11.1, 11.6], "r²SCAN+rVV10": [0.08, 0.45, 9.6, 10.3, 10.9], "optB88-vdW": [0.04, 0.39, 10.3, 10.9, 11.4], "RPBE": [0.04, 0.39, 10.3, 10.9, 11.4], "bonds_at_the_saddle": "Si–H 3.44 Å", "log10_prefactor": 14.3}, {"step": "SiCH3* → CH3* + Si*", "rev-vdW-DF2": [0.99, 1.44, -3.1, -0.5, 1.4], "r²SCAN+rVV10": [1.19, 1.65, -5.4, -2.4, -0.2], "optB88-vdW": [0.97, 1.41, -2.8, -0.2, 1.6], "RPBE": [1.68, -5.7, -2.6, -0.4], "bonds_at_the_saddle": "C–Si 2.91 Å", "log10_prefactor": 12.2}, {"step": "CH3* → CH2* + H*", "rev-vdW-DF2": [0.42, 0.7, 5.7, 6.7, 7.5], "r²SCAN+rVV10": [0.35, 0.63, 6.4, 7.3, 8.0], "optB88-vdW": [0.51, 0.82, 4.4, 5.6, 6.5], "RPBE": [0.71, 0.94, 3.1, 4.6, 5.6], "bonds_at_the_saddle": "C–H 1.61 Å", "log10_prefactor": 12.9}, {"step": "CH2* → CH* + H*", "rev-vdW-DF2": [0.05, 0.24, 11.1, 11.5, 11.7], "r²SCAN+rVV10": [0.11, 0.29, 10.6, 11.0, 11.3], "optB88-vdW": [0.05, 0.27, 10.8, 11.2, 11.5], "RPBE": [0.11, 0.28, 10.7, 11.2, 11.5], "bonds_at_the_saddle": "C–H 1.60 Å", "log10_prefactor": 13.6}, {"step": "CH* → C* + H*", "times": "5/7", "rev-vdW-DF2": [0.42, 1.08, 3.0, 4.8, 6.1], "r²SCAN+rVV10": [0.34, 1.17, 2.0, 4.0, 5.4], "optB88-vdW": [0.44, 1.0, 3.9, 5.5, 6.7], "RPBE": [0.61, 1.19, 1.8, 3.8, 5.2], "bonds_at_the_saddle": "C–H 1.75 Å", "log10_prefactor": 14.3}, {"step": "cyclo[C(CCH2)CCHCHCH]* + H* → cyclo[C(CCH2)CHCHCHCH]*", "times": "1/7", "rev-vdW-DF2": [0.07, 1.0, 2.5, 4.3, 5.6], "r²SCAN+rVV10": [0.1, 1.15, 0.9, 3.0, 4.5], "optB88-vdW": [0.15, 1.06, 1.9, 3.8, 5.2], "RPBE": [0.15, 0.94, 3.1, 4.9, 6.1], "bonds_at_the_saddle": "C–H 1.67 Å", "log10_prefactor": 13.1}, {"step": "cyclo[C(CCH2)CHCHCHCH]* → cyclo[C(CCH2)CHCHCHCH](g)", "times": "1/7", "rev-vdW-DF2": [2.6, 2.6, -7.0, -2.3, 1.0], "r²SCAN+rVV10": [2.88, 2.88, -10.1, -4.8, -1.2], "optB88-vdW": [2.35, 2.35, -4.4, -0.1, 2.9], "RPBE": [0.62, 0.62, 13.0, 13.1, 13.1], "log10_prefactor": 20.5}, {"step": "2 C* → C2*", "times": "2/7", "note": "Its top isn't a converged saddle, but is held where a learned potential's was.", "rev-vdW-DF2": [-0.04, 0.5, 2.7, 4.3], "r²SCAN+rVV10": [0.17, 1.46, -2.1, 0.6, 2.5], "optB88-vdW": [-0.14, 1.2, 0.7, 2.9, 4.4], "RPBE": [-0.55, 1.02, 2.6, 4.4, 5.7], "log10_prefactor": 13.4}, {"step": "C2* + H* → CHC*", "times": "1/7", "values": "as above"}, {"step": "CHC* + CH* → CHCHC*", "times": "1/7", "rev-vdW-DF2": [-0.96, 0.54, 6.8, 7.8, 8.5], "r²SCAN+rVV10": [-0.94, 0.56, 6.6, 7.6, 8.3], "optB88-vdW": [-1.07, 0.54, 6.8, 7.8, 8.5], "RPBE": [-1.08, 0.56, 6.6, 7.6, 8.3], "bonds_at_the_saddle": "C–C 2.09 Å", "log10_prefactor": 12.5}, {"step": "CHCHC* + CH* → CHCHCHC*", "times": "1/7", "rev-vdW-DF2": [-0.31, 1.23, 0.2, 2.5, 4.1], "r²SCAN+rVV10": [-0.36, 1.24, 0.2, 2.5, 4.1], "optB88-vdW": [-0.23, 1.4, -1.5, 1.1, 2.9], "RPBE": [-0.34, 1.23, 0.3, 2.6, 4.2], "bonds_at_the_saddle": "C–C 2.14 Å", "log10_prefactor": 13.4}, {"step": "CHCHCHC* + C* → CCHCHCHC*", "times": "1/7", "rev-vdW-DF2": [-0.76, 0.9, 3.3, 5.1, 6.2], "r²SCAN+rVV10": [-0.6, 1.12, 1.0, 3.2, 4.6], "optB88-vdW": [-0.78, 0.87, 3.7, 5.4, 6.5], "RPBE": [-1.1, 0.63, 6.3, 7.5, 8.3], "bonds_at_the_saddle": "C–C 2.41 Å", "log10_prefactor": 13.0}, {"step": "CCHCHCHC* → cyclo[CCCHCHCH]*", "times": "1/7", "rev-vdW-DF2": [0.08, 0.93, 4.0, 5.7, 6.9], "r²SCAN+rVV10": [0.03, 0.91, 4.2, 5.9, 7.1], "optB88-vdW": [0.06, 0.99, 3.4, 5.2, 6.5], "RPBE": [-0.28, 0.66, 6.8, 8.1, 8.9], "bonds_at_the_saddle": "C–C 1.87 Å", "log10_prefactor": 13.9}, {"step": "2 H* → H2*", "times": "19/7", "values": "as above"}, {"step": "H2* → H2(g)", "times": "19/7", "values": "as above"}]}]}, "competing_reactions": {"fastest_steps_of_each_reactant_and_ligand": {"Ru(EtCp)2*": [{"step": "Ru(EtCp)2* → Ru(EtCp)2(g)", "rev-vdW-DF2": [0.9, 0.9, 8.4, 10.0, 11.0], "r²SCAN+rVV10": [1.07, 1.07, 6.7, 8.5, 9.8], "optB88-vdW": [1.03, 1.03, 7.1, 8.9, 10.1], "RPBE": [-0.54, 0.0, 13.0, 13.1, 13.1], "log10_prefactor": 17.9}, {"step": "Ru(EtCp)2* + H* → Ru(EtCp)* + EtCpH*", "note": "Its top isn't a converged saddle, but is held where a learned potential's was.", "rev-vdW-DF2": [-1.05, 7.2, 8.0, 8.7], "r²SCAN+rVV10": [-1.1, 0.58, 6.1, 7.2, 7.9], "optB88-vdW": [-0.94, 0.41, 7.9, 8.6, 9.2], "RPBE": [-0.2, 0.36, 8.5, 9.1, 9.6], "log10_prefactor": 12.2}, {"step": "Ru(EtCp)2* → Ru(cyclo[C(CHCH3)CHCHCHCH])(EtCp)* + H*", "values": "as above"}], "SiH3CH3*": [{"step": "SiH3CH3* → SiH2CH3* + H*, with no saddle by assumption", "values": "as above"}, {"step": "SiH3CH3* → SiH2CH3* + H*", "rev-vdW-DF2": [0.02, 0.36, 10.0, 10.6, 11.1], "r²SCAN+rVV10": [0.06, 0.45, 9.1, 9.9, 10.4], "optB88-vdW": [-0.01, 0.36, 10.0, 10.6, 11.1], "RPBE": [0.04, 0.4, 9.5, 10.2, 10.7], "bonds_at_the_saddle": "Si–H 3.26 Å", "log10_prefactor": 13.8}, {"step": "SiH3CH3* → SiH3CH3(g)", "rev-vdW-DF2": [1.65, 1.65, -0.8, 2.2, 4.2], "r²SCAN+rVV10": [1.86, 1.86, -3.0, 0.4, 2.7], "optB88-vdW": [1.47, 1.47, 1.2, 3.8, 5.6], "RPBE": [0.89, 0.89, 7.3, 8.9, 10.0], "log10_prefactor": 16.7}], "(EtCp)*": [{"step": "(EtCp)* → cyclo[C(CHCH3)CHCHCHCH]* + H*", "rev-vdW-DF2": [0.29, 0.56, 8.8, 9.7, 10.3], "r²SCAN+rVV10": [0.32, 0.62, 8.3, 9.2, 9.9], "optB88-vdW": [0.29, 0.56, 8.9, 9.7, 10.3], "RPBE": [0.25, 0.57, 8.8, 9.6, 10.2], "bonds_at_the_saddle": "C–H 1.67 Å", "log10_prefactor": 14.6}]}, "the_precursor_alone": {"about": "One dose and purge of the precursor on the clean face at 400 °C, in rev-vdW-DF2's simulation.", "gases_given_off_less_taken_up_per_nm2": {"H2(g)": 2.1, "Ru(EtCp)2(g)": -0.72, "cyclo[C(CHCH3)CHCHCHCH](g)": 0.065}, "left_on_each_nm2": {"Ru(cyclo[C(CHCH3)CHCHCHCH])*": 0.6, "cyclo[C(CCH2)CCHCHCH]*": 0.59, "C*": 0.14, "C2*": 0.12, "CCHCHCHC*": 0.1, "cyclo[CCCHCHCH]*": 0.076}, "one_of_its_routes": "Ru(EtCp)2(g) → Ru(cyclo[C(CHCH3)CHCHCHCH])* + cyclo[C(CCH2)CCHCHCH]* + 5/2 H2(g)", "steps": [{"step": "Ru(EtCp)2(g) → Ru(EtCp)2*", "values": "as above"}, {"step": "Ru(EtCp)2* → Ru(cyclo[C(CHCH3)CHCHCHCH])(EtCp)* + H*", "values": "as above"}, {"step": "Ru(cyclo[C(CHCH3)CHCHCHCH])(EtCp)* → Ru(EtCp)* + cyclo[C(CHCH3)CHCHCHCH]*", "values": "as above"}, {"step": "Ru(EtCp)* → Ru(cyclo[C(CHCH3)CHCHCHCH])* + H*", "values": "as above"}, {"step": "cyclo[C(CHCH3)CHCHCHCH]* → cyclo[C(CHCH2)CHCHCHCH]* + H*", "rev-vdW-DF2": [0.15, 0.83, 5.1, 6.4, 7.4], "r²SCAN+rVV10": [0.16, 0.86, 4.8, 6.2, 7.1], "optB88-vdW": [0.2, 0.91, 4.2, 5.7, 6.7], "RPBE": [0.44, 1.08, 2.4, 4.2, 5.5], "bonds_at_the_saddle": "C–H 1.68 Å", "log10_prefactor": 13.7}, {"step": "cyclo[C(CHCH2)CHCHCHCH]* → cyclo[C(CCH2)CHCHCHCH]* + H*", "rev-vdW-DF2": [0.42, 1.26, 1.3, 3.4, 4.9], "r²SCAN+rVV10": [0.32, 1.33, 0.6, 2.8, 4.4], "optB88-vdW": [0.56, 1.44, -0.6, 1.8, 3.5], "RPBE": [0.7, 1.46, -0.8, 1.6, 3.4], "bonds_at_the_saddle": "C–H 1.74 Å", "log10_prefactor": 14.5}, {"step": "cyclo[C(CCH2)CHCHCHCH]* → cyclo[C(CCH2)CCHCHCH]* + H*", "rev-vdW-DF2": [-0.07, 0.93, 5.1, 6.7, 7.8], "r²SCAN+rVV10": [-0.1, 1.05, 3.9, 5.7, 6.9], "optB88-vdW": [-0.15, 0.91, 5.4, 6.9, 8.0], "RPBE": [-0.15, 0.79, 6.6, 7.9, 8.8], "bonds_at_the_saddle": "C–H 1.67 Å", "log10_prefactor": 14.9}, {"step": "2 H* → H2*", "times": "5/2", "values": "as above"}, {"step": "H2* → H2(g)", "times": "5/2", "values": "as above"}]}, "by_thermodynamics": {"about": "Each reactant's most favourable overall reaction by itself or with the film, whatever its rate, among the calculated solids and this network's gases, by rev-vdW-DF2's free energy at 300 °C.", "Ru(EtCp)2": {"reaction": "Ru(EtCp)2(g) → Ru(s) + 19/2 C(s) + 9/2 CH4(g)", "electronic energy, and free energy at 200, 300 and 400 °C with each gas at 1 bar, in eV": {"rev-vdW-DF2": [-4.77, -7.06, -7.48, -7.89], "r²SCAN+rVV10": [-4.83, -7.13, -7.55, -7.95], "optB88-vdW": [-4.96, -7.26, -7.68, -8.08], "RPBE": [-3.83, -6.12, -6.54, -6.95]}, "agreement": "The functionals agree on the sign at 300 °C, where they differ by up to 1.14 eV, or 16% of its mean size."}, "SiH3CH3": {"reaction": "2 RuSi(s) + SiH3CH3(g) → Ru2Si3(s) + H2(g) + CH4(g)", "electronic energy, and free energy at 200, 300 and 400 °C with each gas at 1 bar, in eV": {"rev-vdW-DF2": [-1.07, -1.46, -1.54, -1.63], "r²SCAN+rVV10": [-0.93, -1.32, -1.41, -1.49], "optB88-vdW": [-1.06, -1.45, -1.53, -1.62], "RPBE": [-0.89, -1.28, -1.36, -1.45]}, "agreement": "The functionals agree on the sign at 300 °C, where they differ by up to 0.18 eV, or 12% of its mean size."}}, "decomposition_in_the_gas": {"method": "Single points in Gaussian bases in our DFT code, on PBE0-D3(BJ) structures, for the single steps that a search with the learned potential OrbMol-v2 found likeliest. Saddles have transition-state theory's rates, and bonds that break without one a ceiling, from rejoining at every collision. The rates are for 10 Pa of the vapour in 100 Pa of N2, and are forward ones alone, so less is lost where the products rejoin. Surfaces, chains and routes of several steps aren't counted, and can be far faster. Against 5 measured rates of silanes' and aluminium alkyls' eliminations at high pressure, the rates were off by a mean factor of 18.1 in ωB97M-V, 19.8 in PBE0-D3(BJ) and 86.0 in r²SCAN-D4. As free-energy barriers, in ωB97M-V, 8 differences between them of over 0.2 eV (0.68 on average) were 29% off, and 100% had the right sign. So ωB97M-V missed our pass mark (tenfold, with differences under 50% off and 85% right in sign). No transition metal's rate was checked, nor the slowing at low pressure. These rates aren't in the simulation.", "Ru(EtCp)2": {"fastest_at_400_°C": "Ru(EtCp)2 → Ru(cyclo[C(CH2)CHCHCHCH])(EtCp) + CH3", "log10 of a ceiling on the calculated channels' forward rate per second at 200, 300 and 400 °C": {"ωB97M-V": [-18.3, -11.7, -7.0], "PBE0-D3(BJ)": [-16.8, -10.4, -5.9], "r²SCAN-D4": [-13.3, -7.5, -3.5], "ωB97M(2)": [-18.6, -11.9, -7.2], "CCSD(T)": [-17.8, -11.2, -6.6]}}, "SiH3CH3": {"fastest_at_400_°C": "SiH3CH3 → SiHCH3 + H2", "doubts": ["This molecule is one of the check's. At 915 °C and high pressure, ωB97M-V's rate for single molecules is 1.8 times too slow."], "log10 of the calculated channels' forward rate per second at 200, 300 and 400 °C": {"ωB97M-V": [-14.1, -9.2, -5.7], "PBE0-D3(BJ)": [-12.9, -8.2, -4.9], "r²SCAN-D4": [-12.6, -7.9, -4.7], "ωB97M(2)": [-15.1, -10.0, -6.4], "CCSD(T)": [-14.6, -9.5, -6.0]}}}}, "simulated_growth": {"about": "Simulated every 25 °C. Growth is the metal's atoms a nm² in the last cycle, and counts from 0.15. It's unlimited, as in chemical vapour deposition, if it's over 30 or if a dose of the precursor by itself still deposits over a quarter as much after 200 to 1,900 s of it, on the shared steps, which lack any traps or routes that this cycle's add. That deposit may then still be changing, by tenfold or more. What one reactant deposits otherwise is named at about that share, and etching is a net loss of the metal. Such rates assume an endless supply of gas. Self-limited growth needn't be saturated, since the cycle may clear the residues that stop a reactant by itself. A window is where growth is self-limited, the metal's share of the deposit is within 9 at.% of the film's, the precursor doesn't go on depositing with its residues, and no foreign solid is named. One is named only if it's favoured at the end of every dose (in unlimited growth, of the precursor's), among the elements and the incomplete set of compounds, nearly all binary, that were calculated. The face also has to hold over one atom a nm² of each of its foreign elements, even if only in whole ligands, so a solid may be favoured within a window too. Of several, the one that gains most for each of its atoms is named, though another may be more stable. All four functionals put every checked deposition from a halide, a carbonyl or RuO4 too far uphill, by about half of its enthalpy's mean size, so a lack of growth, or etching, may be false even where they agree.", "doubt": "Any metal from the precursor by itself grows at this compound face's rates, though it would soon cover the face, so such growth may be false. The precursor's carbon has no sink in the model's main runs, so any that stays shuts the face, and limits the growth by assumption. A lack of deposition by the precursor alone, or a window's upper end, is therefore no sign that it's stable. In the other limit, if its carbon can also become graphite with no barrier, which may be too easy, the precursor alone first goes on depositing at 400 °C in rev-vdW-DF2. Only bare C atoms and chains become graphite, so any other fragments can jam the face, and delay that by over 100 K.", "rev-vdW-DF2": {"outcomes": {"50 to 300 °C": "no growth of RuSi, with solid C favoured", "325 to 425 °C": "no growth of RuSi, with solid SiC favoured", "450 to 650 °C": "no growth of RuSi, with solid C favoured"}, "°C": [100, 150, 200, 250, 300, 350, 400], "Ru in a cycle": [0, 0, 0, 0, 0, 0, 0], "Si in a cycle": [0.0086, 0, 0, 0, 0, 0, 0], "Ru from the precursor alone, with no sink for its carbon": [0, 0, 0, 0, 0, 0.011, 0.0063], "Ru from the precursor alone, if its residues can form solids, and its carbon graphite, with no barrier": [0, 0, 0, 0, 0, 0.014, 0.2], "C left in broken ligands by its first dose": [9.8, 12, 12, 12, 11, 11, 9.6], "at_400_°C_where_the_cycles_give_no_growth": {"left_on_each_nm2": {"Si*": 14, "C2*": 2.2, "cyclo[CCCHCHCH]*": 0.52, "cyclo[C(CCH2)CCHCHCH]*": 0.51}, "most_limiting_step": "Ru(EtCp)2* → Ru(cyclo[C(CHCH3)CHCHCHCH])(EtCp)* + H*, in the dose and purge of Ru(EtCp)2. Its barrier on the bare face is 0.84 eV. Made ten times faster both ways, it raises the growth a few cycles later from 0.0002 to 0.0015, the most of 21 tried that pile up no residue. Over the last 20 of 200 more cycles the mean growth is 0.0024 with that haste, and 6.3e-05 without."}}, "r²SCAN+rVV10": {"outcomes": {"50 to 150 °C": "no growth of RuSi, with solid C favoured", "175 to 650 °C": "no growth of RuSi, with solid SiC favoured"}, "°C": [100, 150, 200, 250, 300, 350, 400], "Ru in a cycle": [0, 0, 0, 0, 0, 0, 0], "Si in a cycle": [0, 0.011, 0, 0, 0, 0, 0], "Ru from the precursor alone, with no sink for its carbon": [0, 0, 0, 0, 0, 0.0098, 0.013], "Ru from the precursor alone, if its residues can form solids, and its carbon graphite, with no barrier": [0, 0, 0, 0, 0, 0.011, 0.065], "C left in broken ligands by its first dose": [8.5, 9.8, 15, 15, 15, 14, 14], "at_400_°C_where_the_cycles_give_no_growth": {"left_on_each_nm2": {"Si*": 14, "cyclo[C(CCH2)CCHCHCH]*": 1.5, "cyclo[CCCHCHCH]*": 0.53, "C2*": 0.39}, "most_limiting_step": "Ru(EtCp)2* → Ru(cyclo[C(CHCH3)CHCHCHCH])(EtCp)* + H*, in the dose and purge of Ru(EtCp)2. Its barrier on the bare face is 0.87 eV. Made ten times faster both ways, it raises the growth a few cycles later from 0.00073 to 0.0031, the most of 16 tried that pile up no residue. Over the last 20 of 200 more cycles the mean growth is 0.0026 with that haste, and 0.00064 without."}}, "optB88-vdW": {"outcomes": {"50 to 125 °C": "no growth of RuSi, with solid C favoured", "150 to 425 °C": "no growth of RuSi, with solid SiC favoured", "450 to 650 °C": "no growth of RuSi, with solid C favoured"}, "°C": [100, 150, 200, 250, 300, 350, 400], "Ru in a cycle": [0, 0, 0, 0, 0, 0, 0], "Si in a cycle": [0, 0, 0, 0, 0.0051, 0, 0], "Ru from the precursor alone, with no sink for its carbon": [0, 0, 0, 0, 0, 0.023, 0.017], "Ru from the precursor alone, if its residues can form solids, and its carbon graphite, with no barrier": [0, 0, 0, 0, 0, 0.042, 0.62], "still_changing_in_the_last_cycle": "100 °C", "C left in broken ligands by its first dose": [8.5, 10, 11, 12, 11, 10, 6.9], "at_400_°C_where_the_cycles_give_no_growth": {"left_on_each_nm2": {"Si*": 14, "C2*": 4.1, "cyclo[CCCHCHCH]*": 0.09}, "most_limiting_step": "Ru(EtCp)2* → Ru(cyclo[C(CHCH3)CHCHCHCH])(EtCp)* + H*, in the dose and purge of Ru(EtCp)2. Its barrier on the bare face is 0.94 eV. Made ten times faster both ways, it raises the growth a few cycles later from 3.1e-08 to 3.1e-07, the most of 24 tried that pile up no residue. Over the last 20 of 200 more cycles the mean growth is 9.8e-07 with that haste, and 9.3e-08 without."}}, "RPBE": {"outcomes": {"50 to 400 °C": "no growth of RuSi, with solid C favoured", "425 to 650 °C": "no growth of RuSi"}, "°C": [100, 150, 200, 250, 300, 350, 400], "Ru in a cycle": [0, 0, 0, 0, 0, 0, 0], "Si in a cycle": [0, 0, 0, 0, 0, 0, 0], "Ru from the precursor alone, with no sink for its carbon": [0, 0, 0, 0, 0, 0, 0], "Ru from the precursor alone, if its residues can form solids, and its carbon graphite, with no barrier": [0, 0, 0, 0, 0, 0, 0], "C left in broken ligands by its first dose": [0, 0, 0, 0, 0, 0, 0], "at_400_°C_where_the_cycles_give_no_growth": {"left_on_each_nm2": {"Si*": 14, "C2*": 0.49}}}, "rev-vdW-DF2, if every adsorbate crowds every other": {"50 °C": "no growth of RuSi", "75 to 225 °C": "no growth of RuSi, with solid C favoured", "250 to 325 °C": "no growth of RuSi, with solid SiC favoured", "350 to 650 °C": "no growth of RuSi"}}, "one_simulated_cycle": {"about": "Cycle 100 of rev-vdW-DF2's simulation at 400 °C, on each nm². Only the largest amounts are given.", "doses": [{"dose": "Ru(EtCp)2", "gases_given_off_less_taken_up": {}, "left_after_its_purge": {"Si*": 14, "C2*": 2.2, "cyclo[CCCHCHCH]*": 0.52, "cyclo[C(CCH2)CCHCHCH]*": 0.51, "CCHCHCHC*": 0.45}, "change_in_solids": {}}, {"dose": "SiH3CH3", "gases_given_off_less_taken_up": {}, "left_after_its_purge": {"Si*": 14, "C2*": 2.2, "cyclo[CCCHCHCH]*": 0.52, "cyclo[C(CCH2)CCHCHCH]*": 0.51, "CCHCHCHC*": 0.46}, "change_in_solids": {}}]}, "simulated_window_up_to_400_°C": {"rev-vdW-DF2": "none", "r²SCAN+rVV10": "none", "optB88-vdW": "none", "RPBE": "none", "agreement": "No functional has one.", "rev-vdW-DF2, if every adsorbate crowds every other": "none"}}